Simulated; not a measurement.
{"formula": "Co2Rh9Pt", "space_group": "P4/mmm", "property": "magnetocrystalline anisotropy and orbital moments", "method": {"name": "r²SCAN with spin–orbit coupling, in the projected form, by second variation, summed by tetrahedra", "program": "dft", "known_error": "On 20 ferromagnetic metals in our tests, given their measured structures and orders, it had the measured easy direction for 16 and the anisotropy constant within a factor of two for 10, but another order can reverse its sign. r²SCAN has no unique form for spins that can tilt. On 60 random magnets with small cells, in the DFT code but with smearing, older PAW data and coarser k-meshes, the spin–orbit part in its multicollinear form, which we trust less, differed from the projected form's by a median of 21%, and had the other sign for 6. In the projected form, second variation came within 10% of self-consistent runs for 56 of the 58 of those that had both."}, "notes": ["With so heavy an element, second variation can be a third off a self-consistent result.", "The anisotropy is for 0 K, and includes the dipolar energy. We haven't tested the orbital moments against measurements.", "An element's sites are numbered as they come in the structure.", "The remaining notes are on the crystal's structure and ground state.", "r²SCAN puts the magnetic metals Cr, Fe and Co too low in energy beside many of their compounds, so one that has been made can seem unstable, most of all where that element is among its competing phases.", "r²SCAN can give a metal moments that are too large, or that the real one lacks, and can choose the wrong order."], "values": {"anisotropy_constant_MJ_per_m3": 0.72, "anisotropy_energy_meV_per_magnetic_atom": 0.37, "easy_axis": "c", "direction_is_clear_of_the_k_point_error": true, "orbital_moments_μB": {"spins along c": {"Co": 0.075, "Rh2": 0.035, "Rh3": 0.024, "Rh4": 0.028}, "spins along a": {"Co": 0.079, "Rh2": 0.039, "Rh3": 0.032, "Rh4": 0.029}}}, "structure": {"cell": {"a": 3.796, "c": 11.287}, "sites": [["Co", "2g", 0, 0, 0.3354], ["Rh", "1c", 0.5, 0.5, 0], ["Rh", "2e", 0, 0.5, 0.5], ["Rh", "2h", 0.5, 0.5, 0.3359], ["Rh", "4i", 0, 0.5, 0.1737], ["Pt", "1a", 0, 0, 0]], "relaxed_in": "r²SCAN", "starting_structure": "a calculated one from the Alexandria database"}, "ground_state": {"method": "r²SCAN", "program": "dft", "energy_above_hull_meV_per_atom": 40, "magnetic_order": "antiferromagnetic"}, "notes_on_the_results": {"notes": ["In the calculated order, spins are parallel out to 6.53 Å, and opposed in all of the Co–Co pairs at 7.57 Å and in none at 7.59 Å. The real crystal's pattern can be another.", "Spin–orbit coupling is added to the collinear state by second variation. In r²SCAN the spin moments within atomic spheres are Co ±2.27, Rh2 ±0.54, Rh3 ±0.42, Rh4 ±0.45 μB. The magnetic atoms are taken to be those of Co.", "The easy axis is c. Spins at right angles to it, along a, cost 0.366 meV per magnetic atom more, so K = 0.72 MJ/m³, to within about 0.18 from the k-points and how they are summed.", "In meV per magnetic atom, the energy along a less that along c is made of +0.259 from spin–orbit coupling in second variation with smearing, +0.187 from removing the smearing and −0.080 from the dipolar fields between the atoms (without a sample's shape). Half the change in each element's spin–orbit energy is Co −0.029, Rh +0.099, Pt +0.106. That splits what two elements cause together equally between them, and would add up to the first part if second order were exact. The shares leave out what removing the smearing adds, so they are at best a rough guide to which element causes the anisotropy.", "Orbital moments are means over a site's atoms, projected on orthogonalised (Löwdin) atomic orbitals, in second variation, and positive where parallel to the atom's spin.", "The dipolar part is summed over the spin density of the run without spin–orbit coupling. It leaves out each atom's field on itself, taking an atom to be all the points that lie nearest to it.", "In its projected form, r²SCAN sees the spin density only along the direction that is being tested, so a tilt of the spins away from that direction has no exchange field.", "The finest k-mesh has 4,374 points. The directions' energies are summed on it by tetrahedra, which have no smearing but converge more slowly with the k-mesh. The density, the spin and orbital moments and the elements' shares have a Gaussian smearing of 0.1 eV. The PAW data and the cutoff, of 627 eV, are the defaults of the DFT code."]}, "run_times": {"this_property": ["r²SCAN single point (24 atoms, 162 k-points, spin-polarised): 41 s on 16 vCPUs (Intel Xeon).", "NumPy and SciPy, dipolar sum over the spin density: 11 s on 16 vCPUs (Intel Xeon).", "r²SCAN single point with force-theorem magnetic anisotropy, continued from the converged state, 3 runs (24 atoms, 162 k-points, spin-polarised): from 2.9 min to 16 min (4,374-point k-mesh for the non-self-consistent bands) on 16 vCPUs (Intel Xeon), summing to 26 min.", "Together these used 7.1 vCPU-hours."]}}